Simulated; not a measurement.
{"formula": "C18H12Cl3OP", "space_group": "P-1", "property": "Bader charges", "method": {"name": "r²SCAN+rVV10, with Bader's analysis of the density", "program": "our DFT code", "known_error": "In our tests on over 100 crystals, our DFT code's and VASP's mean charges of an element differed by 0.01 e in the median, and by about 0.3 e at most, in perchlorates, where our DFT code's match a calculation with all the electrons."}, "notes": ["Sites are numbered by element in the order of the structure's list, and are given only where an element's atoms differ by 0.05 e or more.", "A Bader charge is not an oxidation state: in a salt it's usually smaller, and in an alloy it also counts how the atoms share the space.", "Our own script averages the atoms' charges, and gives any maximum of the density on a bond between two like atoms of a non-metal or metalloid to those atoms.", "The remaining notes are on the crystal's structure and ground state.", "In a crystal of molecules, the gap in r²SCAN+rVV10 was typically 35 to 45% narrower than by G₀W₀ in our tests."], "values": {"mean_charges_e": {"C": -0.11, "H": 0.09, "P": 3.21, "O": -1.52, "Cl": -0.24}, "charges_of_unlike_sites_e": {"C1": 0.01, "C2": -0.02, "C3": -0.03, "C4": 0.04, "C5": -0.03, "C6": -0.69, "C7": -0.03, "C8": 0.02, "C9": -0.69, "C10": -0.02, "C11": 0.0, "C12": 0.01, "C13": 0.03, "C14": -0.01, "C15": -0.68, "C16": 0.01, "C17": 0.04, "C18": 0.0, "H1": 0.08, "H2": 0.09, "H3": 0.07, "H4": 0.1, "H5": 0.08, "H6": 0.12, "H7": 0.08, "H8": 0.07, "H9": 0.11, "H10": 0.06, "H11": 0.1, "H12": 0.1}, "mean_basin_volumes_Å3": {"C": 11.3, "H": 6.2, "P": 5.0, "O": 18.8, "Cl": 30.5}}, "structure": {"cell": {"a": 6.013, "b": 8.866, "c": 15.511, "alpha": 92.61, "beta": 96.4, "gamma": 103.12}, "sites": [["C", "2i", 0.0309, 0.2975, 0.0282], ["C", "2i", 0.0343, 0.4007, 0.7929], ["C", "2i", 0.0459, 0.246, 0.7966], ["C", "2i", 0.0659, 0.7592, 0.5246], ["C", "2i", 0.1009, 0.1651, 0.1578], ["C", "2i", 0.0887, 0.9155, 0.6571], ["C", "2i", 0.1241, 0.0537, 0.3711], ["C", "2i", 0.1482, 0.2141, 0.5035], ["C", "2i", 0.1353, 0.8961, 0.8448], ["C", "2i", 0.1818, 0.262, 0.0945], ["C", "2i", 0.185, 0.8215, 0.6048], ["C", "2i", 0.2002, 0.5066, 0.7571], ["C", "2i", 0.2034, 0.7667, 0.9741], ["C", "2i", 0.2413, 0.1198, 0.451], ["C", "2i", 0.2286, 0.1979, 0.7648], ["C", "2i", 0.2892, 0.8631, 0.9116], ["C", "2i", 0.3801, 0.4561, 0.7253], ["C", "2i", 0.398, 0.3035, 0.7296], ["H", "2i", 0.0938, 0.3741, 0.9794], ["H", "2i", 0.0883, 0.8357, 0.1771], ["H", "2i", 0.1066, 0.5605, 0.1824], ["H", "2i", 0.2004, -0.0199, 0.3315], ["H", "2i", 0.1883, 0.6261, 0.7529], ["H", "2i", 0.2224, 0.1395, 0.2087], ["H", "2i", 0.2387, 0.2648, 0.5661], ["H", "2i", 0.3645, 0.3131, 0.0973], ["H", "2i", 0.3516, 0.7998, 0.6263], ["H", "2i", 0.4069, 0.0973, 0.4735], ["H", "2i", 0.4726, 0.9095, 0.913], ["H", "2i", 0.4595, 0.734, 0.2946], ["P", "2i", 0.2617, 1.0005, 0.758], ["O", "2i", 0.493, 0.0063, 0.2419], ["Cl", "2i", 0.1901, 0.6504, 0.4564], ["Cl", "2i", 0.3944, 0.7221, 0.0565], ["Cl", "2i", 0.4162, 0.4165, 0.3237]], "relaxed_in": "r²SCAN+rVV10", "starting_structure": "a measured one from the Crystallography Open Database"}, "ground_state": {"method": "r²SCAN+rVV10", "program": "our DFT code", "energy_above_hull_meV_per_atom": 201, "magnetic_order": "none"}, "notes_on_the_results": {"notes": ["The remaining notes are on the crystal's structure and ground state.", "Its volume ends 8% smaller than in the measured structure from which it began. The calculation leaves out thermal and zero-point expansion."]}, "run_times": {"this_property": ["Our DFT code, r²SCAN+rVV10 single point with Bader charges (70 atoms, 48 k-points): 55 s on 16 vCPUs (Intel Xeon)."]}}